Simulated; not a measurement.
{"formula": "LaGaTeO6", "space_group": "P-31c", "property": "surface energy and band edges", "of": {"face": "(1 0 -1 0)", "termination": "Ga (out of GaTe), with half a plane of O at 0.20 Å, half a plane of O at 1.33 Å, Te (out of GaTe) at 1.49 Å and La2O4 at 2.98 Å beneath it as cut"}, "method": {"name": "r²SCAN on a slab, with HSE06 for the band edges that are marked so", "program": "dft", "known_error": "In our tests on ten faces, ionisation energies were on average 0.4 eV off in HSE06 and 0.8 in r²SCAN, and up to 1.1 and 1.7 too low (MgO), and seven faces' affinities 0.3 and 0.4 eV off on average, and up to 0.9 and 1.2; the surface energy is untested."}, "notes": ["The band edges are the crystal's own, and leave out the face's states in the gap.", "The cut isn't flat, but goes round some atoms.", "The cut breaks 7.4 Ga–O (1.99 Å) and 7.4 La–O (2.46 Å) bonds per nm², for the two new faces together.", "The slab is bare and stoichiometric. A learned potential (PET-OMat) chose its cut and starting positions, from which r²SCAN relaxed it, with its middle held. A reconstruction may have been missed.", "The values leave out spin–orbit coupling.", "The remaining notes are on the crystal's structure and ground state.", "The gap in r²SCAN is typically 20 to 30% too narrow, by our tests."], "values": {"surface_energy_J_per_m2": 1.1, "ionisation_energy_eV": 7.3, "electron_affinity_eV": 3.13, "ionisation_energy_hse06_eV": 8.06, "electron_affinity_hse06_eV": 2.78, "gap_at_face_eV": 3.55, "filled_surface_states_above_valence_top_eV": 0.41, "empty_surface_states_below_conduction_bottom_eV": 0.21, "tensile_surface_stress_averaged_over_directions_N_per_m": 0.0, "outer_atoms_move_out_from_slab_middle_A": {"Ga": -0.38}}, "structure": {"cell": {"a": 5.154, "c": 10.475}, "sites": [["La", "2b", 0, 0, 0], ["Ga", "2c", "1/3", "2/3", 0.25], ["Te", "2d", "2/3", "1/3", 0.25], ["O", "12i", 0.0083, 0.3773, 0.646]], "relaxed_in": "r²SCAN", "starting_structure": "a calculated one from the Alexandria database", "slab": {"atoms": 90, "thickness_A": 22.3, "surface_cell": {"a": 5.15, "b": 10.48, "gamma": 90.0}}}, "ground_state": {"method": "r²SCAN", "program": "dft", "energy_above_hull_meV_per_atom": 0, "magnetic_order": "none"}, "run_times": {"this_property": ["The learned potential PET-OMat, first guess at the structure, which DFT may not use (18 atoms): 10 s on 4 vCPUs (Intel Xeon).", "The learned potential PET-OMat, screening and relaxations of candidate slabs, 3 runs (at most 128 atoms): from 2.3 min (1 face) to 13 min (13 faces) on 16 vCPUs (AMD EPYC), summing to 20 min.", "r²SCAN relaxation in a fixed cell, 2 runs (cell with vacuum): 6 s (72 atoms, 8 k-points, 6 steps) and 6 s (108 atoms, 4 k-points, 7 steps) on one H100 GPU.", "r²SCAN relaxation in a fixed cell, 3 runs (cell with vacuum): from 74 s (90 atoms, 8 k-points, 8 steps) to 2.7 min (108 atoms, 8 k-points, 7 steps) on 16 vCPUs (Intel Xeon), summing to 6.4 min.", "r²SCAN relaxation in a fixed cell (54 atoms, 8 k-points, cell with vacuum, 7 steps): 1.9 min on 4 vCPUs (Intel Xeon Platinum 8488C).", "r²SCAN single point, 7 runs: from 15 s (18 atoms, 64 k-points) to 4.5 min (108 atoms, 4 k-points, cell with vacuum) on 4 vCPUs (Intel Xeon), summing to 8.1 min.", "r²SCAN single point, 9 runs: from 9 s (54 atoms, 6 k-points, cell with vacuum) to 7.5 min (90 atoms, 55 k-points, cell with vacuum) on 16 vCPUs, summing to 14 min.", "r²SCAN single point with band energies, 3 runs (cell with vacuum): from 81 s (90 atoms, 8 k-points, bands at 22 k-points) to 4.3 min (180 atoms, 4 k-points, bands at 14 k-points) on 16 vCPUs (Intel Xeon), summing to 7.8 min.", "r²SCAN single point with band energies (18 atoms, 32 k-points, bands at 1 k-point): 10 s on 4 vCPUs (Intel Xeon).", "HSE06 single point with band energies (18 atoms, 32 k-points, bands at 1 k-point): 23 s on 16 vCPUs (AMD EPYC).", "HSE06 single point, 3 runs (cell with vacuum): from 2.0 min (54 atoms, 6 k-points) to 5.7 min (108 atoms, 4 k-points) on 16 vCPUs (Intel Xeon), summing to 9.8 min.", "Together these used 16 vCPU-hours and 11 s of an H100.", "These runs were for 4 cuts of its faces together."]}}